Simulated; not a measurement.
{"what": "The least recoil energy that knocks AlF off a surface, as in sputtering and in the ion step of plasma atomic layer etching", "surface": "bare α-Al₂O₃(0001), then modified (O replaced by 2 F: 7 in the cell, or 5.1 per nm²)", "kick": "It's given to the group AlF, led by its Al, along the outward normal. All its atoms get the same velocity, whereas a real collision usually hits one. Of a recoil of the Al alone, only 59% would be the motion of the group as a whole, so its threshold could be quite different.", "series": "Other records change the material, its ending, the modifier, its coverage, the kicked atoms or the angle.", "method": "Born–Oppenheimer molecular dynamics in plane-wave PAW DFT, with r²SCAN in VASP, a cutoff of 400 eV and no dipole correction. It has Γ alone, Gaussian smearing of 0.08 eV, whose free energy it follows, and the PAW files Al, F and O.", "search": "The kicked atoms are given one common velocity, and the rest start still, at 0 K. Velocity Verlet moves them on VASP's forces, with no thermostat and a time step that keeps each move under about 0.1 Å. As bonds stretch, the electrons are solved again from spin-polarised starts, and a lower state is taken. A trial near the threshold then goes back to about where that state became the lower. The energy that it still gains is added to the outward motion of the kicked atoms and their ligands. A trial ends once the leading atom has turned back, or has come clear, with whatever it carries, by 2.5 Å more than the covalent radii's sum and at least 4 Å, or by 0.8 Å less once it's over the whole slab and pulled by under 0.2 eV/Å. One that does neither in 1.6 ps or 700 steps, or that nears the slab's next image, counts as not leaving. One that is clear counts as leaving if it has energy to spare. That is its kinetic energy along the normal, less the binding that remains and the numerical drift of the total energy, of which a hot molecule, or one with atoms that weren't kicked, is charged only its rise's share. The binding comes from the slab and the fragment calculated apart, each neutral and as it stands. Kicks are tried until one that takes it off and one that doesn't lie within 6%. That assumes that a stronger kick never does less, which can fail where the atom runs into others or can take them with it. Where that seemed likely, a weaker kick was tried too.", "limits": "This is one site and one direction, and counts only the first flight. What leaves is taken to be neutral, and the electrons stay in their lowest state that was found. Their total spin is free to change, which a real flight may be too quick for, and would then cost more. There are no vibrations, which would spread the threshold, and no spin–orbit coupling, which would lower it for a heavy open-shell atom. It isn't the ion energy at which sputtering begins, since an ion passes on only part of its energy, and that has to be turned outwards.", "check_against_measurements": "Three thresholds in r²SCAN were checked against electron-beam damage. A threshold's largest part is the energy to free an atom, which was checked by 24 elements' cohesive energies, without zero-point or spin–orbit terms. In r²SCAN those are a mean of 0.36 eV (6%) off, and the differences between elements 0.51 eV (25%), of which 94% have the right sign. The three thresholds meet the marks that were set beforehand, and those differences miss theirs, of 20%. Neither check has a surface of this sort, so it's unchecked.", "slab": "Al₅₆F₁₄O₇₇, over 137 Å². The slab was cut from the bulk crystal, with 4 Al–O₃–Al layers, of which the lowest is held. Its back is bare and relaxed. The modified layer is the lowest, in r²SCAN+rVV10 in our DFT code, of those that learned potentials proposed after 55,276 trial structures. A plasma leaves a layer that is less ordered, and often thicker. Its lattice is r²SCAN+rVV10's, from our DFT code. Its free atoms were relaxed in r²SCAN in VASP, to a largest force of 0.04 eV/Å.", "threshold_in_r²SCAN": {"eV": 7.46, "between_eV": [7.319, 7.644], "found": "where the spare energy vanishes, by interpolation", "the_Al_leaves_just_above_it_as": "AlF₃"}, "the_kicked_atoms": {"about": "In r²SCAN, before the kick. Bonds are judged by distance, up to 1.25 times the covalent radii's sum, but none is counted between a compound's cations, and only one for an H on a non-metal. Bader's charges scatter by about 0.1 e between like atoms.", "kicked_mass_Da": 46.0, "depth_of_the_Al_under_the_highest_atom_Å": 1.15, "bonds_to_the_rest_Å": {"Al–O": [1.78, 1.91], "Al–F": [1.88, 1.97]}, "bonds_within_the_group_Å": {"Al–F": [1.65]}, "Bader_charges_e": {"the_kicked_Al": 2.52, "the_whole_group": 1.68, "mean_of_the_atoms_that_hold_it": {"F": -0.86, "O": -1.65}}, "the_slab's_gap_on_these_k_points_eV": 5.56}, "frozen_removal_energy": {"about": "The energy to take the kicked atoms far away with every atom frozen, theirs and the slab's, as single points on the r²SCAN structure. The slab and the free atoms are each neutral, and each the lowest that a few starting spins led to. The other methods start from r²SCAN's electronic states, and only rVV10 has long-range dispersion. Nothing relaxes, so it's more than a desorption energy.", "eV": {"r²SCAN": 11.63, "r²SCAN+rVV10": 11.82, "PBEsol": 11.14, "RPBE": 9.95, "HSE06": 11.57}, "the_methods": "agree that it costs energy", "spread_eV": 1.88, "spread_%_of_r²SCAN's": 16.2, "moments_in_r²SCAN_μB": {"free AlF": 0, "the slab that is left": 2.0}}, "trials_in_r²SCAN": [{"kick_eV": 7.007, "outcome": "the Al turned back", "after_fs": 244, "steps_calculated": 89, "highest_rise_of_the_group's_centre_Å": 2.53, "drift_of_the_total_energy_%_of_the_kick": 3.4}, {"kick_eV": 7.319, "outcome": "AlF₃ comes clear, but would fall back", "after_fs": 462, "steps_calculated": 162, "highest_rise_of_the_group's_centre_Å": 3.51, "binding_that_remains_eV": 0.02, "spare_eV": -0.06, "drift_of_the_total_energy_%_of_the_kick": 6.6}, {"kick_eV": 7.644, "outcome": "AlF₃ leaves", "after_fs": 283, "steps_calculated": 103, "highest_rise_of_the_group's_centre_Å": 3.87, "binding_that_remains_eV": 0.06, "spare_eV": 0.07, "drift_of_the_total_energy_%_of_the_kick": 3.0}, {"kick_eV": 8.863, "outcome": "AlF₃ leaves", "after_fs": 192, "steps_calculated": 78, "highest_rise_of_the_group's_centre_Å": 4.34, "kinetic_energy_along_the_normal_eV": 1.1, "binding_that_remains_eV": -0.01, "spare_eV": 1.01, "drift_of_the_total_energy_%_of_the_kick": 1.7}, {"kick_eV": 11.21, "outcome": "AlF₃ leaves", "after_fs": 109, "steps_calculated": 58, "highest_rise_of_the_group's_centre_Å": 3.71, "kinetic_energy_along_the_normal_eV": 2.74, "binding_that_remains_eV": 0.04, "spare_eV": 2.58, "drift_of_the_total_energy_%_of_the_kick": 1.4}, {"kick_eV": 16.59, "outcome": "AlF₃ leaves", "after_fs": 81, "steps_calculated": 57, "highest_rise_of_the_group's_centre_Å": 3.94, "kinetic_energy_along_the_normal_eV": 5.87, "binding_that_remains_eV": 0.02, "spare_eV": 5.7, "drift_of_the_total_energy_%_of_the_kick": 1.2}], "the_slowest_flight_that_left": {"about": "In r²SCAN, after the kick of 7.644 eV. The rise, the kinetic energy and the pull are along the normal, for the centre of mass of the kicked atoms with any ligands that hung on them, less any that have broken away. Their moment is that within the PAW spheres, which hold only part of it.", "columns": ["fs", "rise_Å", "kinetic_energy_eV", "the_cell's_potential_energy_eV", "pull_back_eV_per_Å", "moment_μB"], "rows": [[9.29, 0.51, 6.17, 1.39, 4.49, 0.0], [21.17, 1.04, 3.64, 3.28, 4.68, 0.0], [35.74, 1.51, 1.58, 4.52, 3.85, 0.0], [63.8, 2.04, 0.67, 5.39, 0.34, 0.0], [102.75, 2.52, 0.25, 5.96, -1.55, 0.0], [141.75, 3.01, 0.13, 5.82, 1.06, 0.0], [231.74, 3.51, 0.07, 6.16, -0.93, 0.0]], "hardest_pull_eV_per_Å": 4.81, "at_a_rise_of_Å": 0.82, "as_AlF₃_comes_clear": {"angle_from_the_normal_deg": 46, "kinetic_energy_of_its_sideways_motion_eV": 0.24, "kinetic_energy_of_its_rotation_and_vibration_eV": 0.47, "kinetic_energy_of_the_slab_eV": 0.86, "largest_move_of_an_atom_of_the_slab_Å": 0.58}}, "tests_of_the_method": {"The frozen removal energy in r²SCAN on a shifted 2×2 mesh": {"eV": 11.64, "difference_eV": 0.0, "difference_%": 0.0}}, "structure": {"about": "In Å, with atoms counted from 0.", "cell": [[12.576, 0.0, 0.0], [-6.288, 10.891, 0.0], [0.0, 0.0, 23.1]], "symbols": ["Al", "Al", "Al", "Al", "Al", "Al", "Al", "O", "O", "O", "O", "O", "O", "O", "O", "O", "O", "O", "O", "O", "O", "O", "O", "O", "O", "O", "O", "O", "Al", "Al", "Al", "Al", "Al", "Al", "Al", "Al", "Al", "Al", "Al", "Al", "Al", "Al", "O", "O", "O", "O", "O", "O", "O", "O", "O", "O", "O", "O", "O", "O", "O", "O", "O", "O", "O", "O", "O", "Al", "Al", "Al", "Al", "Al", "Al", "Al", "Al", "Al", "Al", "Al", "Al", "Al", "Al", "O", "O", "O", "O", "O", "O", "O", "O", "O", "O", "O", "O", "O", "O", "O", "O", "O", "O", "O", "O", "O", "Al", "Al", "Al", "Al", "Al", "Al", "Al", "Al", "Al", "Al", "Al", "Al", "Al", "Al", "O", "O", "O", "O", "O", "O", "O", "O", "Al", "Al", "Al", "Al", "Al", "Al", "Al", "O", "O", "F", "O", "F", "O", "F", "O", "F", "F", "O", "F", "F", "F", "F", "F", "F", "F", "F", "F"], "positions": [[0.001, 0.0, 2.0], [-0.897, 4.668, 2.0], [-1.796, 9.335, 2.0], [3.594, 3.112, 2.0], [2.696, 7.78, 2.0], [8.085, 1.556, 2.0], [7.187, 6.224, 2.0], [-3.37, 9.925, 2.137], [2.019, 3.702, 2.137], [1.121, 8.369, 2.137], [6.511, 2.146, 2.137], [5.612, 6.814, 2.137], [11.002, 0.59, 2.137], [-2.472, 5.258, 2.137], [3.871, 1.453, 2.137], [2.972, 6.121, 2.137], [2.074, 10.788, 2.137], [7.464, 4.565, 2.137], [6.565, 9.233, 2.137], [-0.621, 3.009, 2.137], [-1.519, 7.677, 2.137], [1.299, 1.069, 2.137], [0.401, 5.737, 2.137], [-0.498, 10.404, 2.137], [4.892, 4.181, 2.137], [3.994, 8.848, 2.137], [9.383, 2.625, 2.137], [-4.091, 7.293, 2.137], [0.899, 2.594, 3.002], [0.001, 7.261, 3.002], [5.39, 1.038, 3.002], [4.492, 5.705, 3.002], [3.594, 10.373, 3.002], [8.984, 4.149, 3.002], [-4.49, 8.817, 3.002], [2.691, 0.52, 3.278], [1.798, 5.184, 3.269], [0.9, 9.854, 3.271], [6.289, 3.628, 3.268], [5.395, 8.304, 3.275], [10.782, 2.072, 3.279], [-2.694, 6.745, 3.272], [0.608, 4.042, 4.281], [-0.28, 8.716, 4.29], [5.109, 2.489, 4.288], [4.216, 7.162, 4.278], [9.6, 0.927, 4.285], [8.696, 5.594, 4.275], [-4.778, 10.271, 4.285], [-0.216, 1.623, 4.285], [-1.116, 6.291, 4.266], [4.277, 0.066, 4.286], [3.381, 4.736, 4.271], [2.483, 9.398, 4.281], [7.867, 3.168, 4.287], [6.971, 7.854, 4.271], [2.303, 2.112, 4.278], [1.403, 6.793, 4.279], [6.79, 0.546, 4.273], [5.899, 5.233, 4.273], [4.992, 9.895, 4.296], [10.379, 3.662, 4.281], [-3.094, 8.343, 4.271], [0.002, 0.003, 5.188], [-0.909, 4.668, 5.154], [-1.817, 9.326, 5.16], [3.588, 3.113, 5.166], [2.705, 7.792, 5.138], [8.094, 1.532, 5.149], [7.197, 6.246, 5.125], [0.877, 2.577, 5.605], [-0.012, 7.275, 5.585], [5.374, 1.014, 5.598], [4.53, 5.728, 5.584], [3.624, 10.376, 5.632], [8.989, 4.129, 5.603], [-4.494, 8.849, 5.631], [-0.621, 3.233, 6.513], [-1.522, 7.901, 6.451], [3.912, 1.689, 6.503], [2.984, 6.324, 6.423], [8.361, 0.061, 6.472], [7.433, 4.771, 6.463], [6.567, 9.454, 6.494], [1.123, 0.965, 6.466], [0.21, 5.638, 6.414], [-0.695, 10.293, 6.475], [4.703, 4.105, 6.447], [3.807, 8.724, 6.502], [9.185, 2.506, 6.494], [8.326, 7.202, 6.439], [-3.176, 9.834, 6.478], [2.215, 3.584, 6.437], [1.333, 8.248, 6.509], [6.714, 1.969, 6.44], [5.825, 6.729, 6.464], [11.2, 0.507, 6.491], [-2.292, 5.148, 6.438], [2.701, 0.557, 7.426], [1.789, 5.167, 7.185], [0.84, 9.831, 7.351], [6.281, 3.535, 7.206], [5.388, 8.33, 7.5], [10.784, 2.074, 7.554], [-2.682, 6.726, 7.425], [-0.005, 0.007, 7.772], [-0.955, 4.666, 7.74], [-1.782, 9.341, 7.741], [3.661, 3.099, 7.817], [2.781, 7.694, 7.71], [8.127, 1.519, 7.731], [7.258, 6.315, 7.656], [2.482, 2.01, 8.599], [1.571, 6.64, 8.582], [0.661, 4.302, 8.576], [5.236, 2.984, 8.628], [9.604, 1.078, 8.627], [8.695, 5.809, 8.552], [7.63, 3.09, 8.591], [-0.324, 1.571, 8.681], [0.97, 2.615, 9.15], [-0.03, 7.24, 9.114], [6.343, 3.243, 10.0], [4.402, 5.705, 9.452], [3.734, 10.447, 9.354], [8.928, 4.209, 9.158], [-4.58, 16.101, 9.845], [3.132, 4.683, 8.663], [4.25, 7.264, 8.647], [1.549, -0.367, 8.545], [10.481, 3.603, 8.666], [-2.254, 10.819, 8.562], [-1.288, 6.23, 8.547], [7.942, 4.201, 10.64], [-1.131, -1.1, 8.62], [-2.871, 8.215, 8.546], [2.427, 9.295, 8.655], [-0.228, 8.884, 8.612], [6.342, 2.067, 11.151], [6.036, 5.361, 8.607], [6.791, 7.762, 8.548], [0.405, 6.278, 10.618], [-3.208, 16.802, 10.752], [3.513, 10.26, 10.975], [5.273, 4.647, 10.645], [7.048, 0.352, 8.536], [-4.841, 14.457, 10.668]], "held_atoms": [0, 1, 2, 3, 4, 5, 6, 7, 8, 9, 10, 11, 12, 13, 14, 15, 16, 17, 18, 19, 20, 21, 22, 23, 24, 25, 26, 27, 28, 29, 30, 31, 32, 33, 34], "kicked_atoms": [122, 138], "direction_of_the_kick": [0, 0, 1], "moves_of_over_0.2_Å_by_the_end_of_the_trial_at_7.644_eV": {"Al 101": [0.02, 0.01, 0.24], "O 115": [-0.21, 0.53, 0.1], "Al 122": [0.0, 2.03, 3.87], "Al 123": [0.11, -0.35, -0.34], "Al 125": [0.06, -0.01, -0.41], "O 127": [-0.12, 0.04, -0.22], "O 128": [0.07, -0.15, -0.16], "F 133": [-0.83, -0.27, 3.57], "F 138": [0.07, 4.37, 3.88], "F 139": [0.26, 0.15, 0.47], "F 142": [0.27, -0.25, -0.16], "F 144": [0.97, 0.94, 1.64]}}, "run_times": ["r²SCAN relaxation in VASP (147 atoms): 587 s on 32 vCPUs (AMD EPYC).", "single point in VASP (r²SCAN), 9 runs (143 to 147 atoms): 109 to 645 s each on 32 vCPUs (AMD EPYC, Intel Xeon).", "single points of a free atom or molecule in VASP, in several spin states (r²SCAN), 6 runs (2 to 4 atoms): 30 to 78 s each on 16 vCPUs (AMD EPYC, Intel Xeon).", "a leg of a r²SCAN trajectory in VASP, 13 runs (147 atoms): 273 to 4,848 s each on 32 vCPUs (AMD EPYC, Intel Xeon).", "single points in VASP (r²SCAN, r²SCAN+rVV10, PBEsol, RPBE), 2 runs (145 to 147 atoms): 222 to 457 s each on 32 vCPUs (AMD EPYC).", "single points of a free atom or molecule in VASP, in several spin states (r²SCAN, r²SCAN+rVV10, PBEsol, RPBE) (2 atoms): 60 s on 16 vCPUs (AMD EPYC).", "r²SCAN single point in VASP, with Bader's charges by critic2 (147 atoms): 147 s on 32 vCPUs (AMD EPYC).", "single points in VASP (r²SCAN, HSE06), 2 runs (145 to 147 atoms): 831 to 1,685 s each on 32 vCPUs (AMD EPYC).", "single points of a free atom or molecule in VASP, in several spin states (r²SCAN, HSE06) (2 atoms): 54 s on 16 vCPUs (AMD EPYC)."]}